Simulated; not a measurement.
{"formula": "LiCa2C3H", "space_group": "P4/mbm", "property": "refractive index and optical absorption", "method": {"name": "r²SCAN by independent particles, moved to HSE06's gap, without excitons, local fields, phonons or spin–orbit coupling", "program": "dft", "known_error": "In our tests on 54 crystals with direct gaps over 1.2 eV, it missed the refractive index measured below the gap by 3% on average, while Abbe numbers were about a quarter too high, and absorption near the edge was often only half the measured."}, "notes": ["Local fields, which are strong in a molecule or a molecular ion, would lower the index most along its bonds, and can halve the birefringence.", "The onsets share the error of HSE06's gap. In our tests on 150 semiconductors to which it gave 1 to 4 eV, HSE06 missed the measured gap by 0.3 eV on average, and was up to about 1 eV too narrow in ionic ones.", "The remaining notes are on the crystal's structure and ground state.", "The gap in r²SCAN is typically 20 to 30% too narrow, by our tests."], "structure": {"cell": {"a": 6.792, "c": 3.75}, "sites": [["Li", "2a", 0, 0, 0], ["Ca", "4h", 0.1815, 0.6815, 0.5], ["C", "2d", 0, 0.5, 0], ["C", "4g", 0.3624, 0.8624, 0], ["H", "2b", 0, 0, 0.5]], "relaxed_in": "r²SCAN", "starting_structure": "a measured one from the Crystallography Open Database"}, "values": {"refractive_index_at_long_wavelengths": 2.52, "electronic_permittivity": 6.33, "refractive_index_at_589_nm": 2.83, "refractive_index_at_589_nm_by_polarisation": {"across c": 2.99, "along c": 2.49}, "birefringence_at_long_wavelengths": 0.342, "birefringence_at_589_nm": 0.495, "abbe_number": null, "onset_of_direct_absorption_at_1_per_μm_eV": 2.37, "onset_above_band_gap_eV": 0.38, "onset_of_direct_absorption_at_10_per_μm_eV": 2.74, "direct_absorption_at_589_nm_per_μm": 0, "efficiency_of_an_ideal_solar_cell_0.5_μm_thick_by_direct_absorption_percent": 11.9}, "ground_state": {"method": "r²SCAN", "program": "dft", "energy_above_hull_meV_per_atom": 0, "magnetic_order": "none"}, "notes_on_the_results": {"notes": ["Every transition is moved up by 0.44 eV, which makes the least direct gap 2.35 eV, as in HSE06. The band gap in HSE06 is 1.99 eV, and without phonons nothing is absorbed between the two.", "The transition across r²SCAN's least direct gap, at Γ, is allowed: its Kane energy 2|p|²/m is 3.60 eV, as a mean over polarisations (5.4 across c and 0.00 along c). That is summed over the 2 transitions within about 0.03 eV of the lowest.", "Some polarisation reaches 1 per μm at 2.36 eV, and at 2.55 eV all of them do, a spread of 0.19 eV. By axis, it is first reached at 2.36 eV across c and 2.55 eV along c.", "Up to 9 eV, the mean ε₂, smoothed, has peaks of 12 at 4.6 eV, 4.9 at 6.0 eV and 4.1 at 7.2 eV.", "The mean index rises by 0.4313 from 656 to 486 nm, for an Abbe number of 4.2, which doesn't count, since the crystal absorbs at or near those wavelengths.", "Sunlight (AM1.5G) offers 14.7 mA/cm² above the band gap of 1.99 eV, of which a film 500 nm thick on a mirror, with no reflection at its front, absorbs 7.7 by direct transitions. With only the radiative loss of a perfect absorber with that gap, a film's efficiency would be 11.9%. With so indirect a gap a real film also absorbs with a phonon's help, as silicon does, and could be far more efficient."]}, "run_times": {"this_property": ["HSE06 single point with band energies (14 atoms, 54 k-points, bands at 5 k-points): 15 s on 16 vCPUs (AMD EPYC).", "r²SCAN single point with independent-particle optics, 2 runs (14 atoms, 90 k-points): 8 s (1 k-point for the optics, 40 empty bands) and 95 s (60 empty bands) on 4 vCPUs (AMD EPYC).", "Together these used 11 vCPU-minutes."]}}